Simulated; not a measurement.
{"formula": "Li5Mn6O12", "space_group": "P1", "property": "electric field gradients and quadrupole couplings", "method": {"name": "r²SCAN+U (U = 1.7 eV on Mn)", "program": "dft", "known_error": "In our tests on 74 crystals, none a known magnet or with a U, 83 quadrupole couplings lay typically 10% from the measured ones, but small ones can be far off, and in four salts with nearly degenerate d orbitals Fe's Mössbauer splittings were mostly 1.6 to 3 times too large."}, "notes": ["The gradients are for atoms at rest. Vzz is the tensor's principal value of largest size. A coupling is the size of eQVzz/h, for the isotope's tabulated quadrupole moment Q (Stone, IAEA, INDC(NDS)-0833, 2021). A site's number counts its element's sites in the structure's order.", "The gradients are those of the magnetic state, whose order, uneven filling of the orbitals or slight distortion can give a site a gradient or an asymmetry that the structure's symmetry forbids. Where it makes a site's atoms differ, the largest is given. An NQR line leaves out the hyperfine field of that order, which would split it.", "The remaining notes are on the crystal's structure and ground state.", "In our tests on oxides, the gap in r²SCAN with a U missed measured ones by 0.5 eV on average, and was about as often too wide as too narrow.", "r²SCAN+U can choose the wrong magnetic order, or give one to a crystal that really has none."], "caution": "Some of these results are doubtful; see the notes after them.", "structure": {"cell": {"a": 6.075, "b": 6.444, "c": 6.423, "alpha": 98, "beta": 104.01, "gamma": 111.34}, "sites": [["Li", "1a", 0, 0, 0], ["Li", "1a", 0.0126, 0.3473, 0.3407], ["Li", "1a", 0.5014, 0.3488, 0.3429], ["Li", "1a", 0.5192, 0.9973, 0.9895], ["Li", "1a", 0.9621, 0.656, 0.6681], ["Mn", "1a", 0.2581, 0.5118, 0.9997], ["Mn", "1a", 0.2659, 0.1837, 0.6692], ["Mn", "1a", 0.2706, 0.8467, 0.3364], ["Mn", "1a", 0.7628, 0.8399, 0.3438], ["Mn", "1a", 0.7617, 0.1724, 0.6725], ["Mn", "1a", 0.7578, 0.509, 0.0073], ["O", "1a", 0.0901, 0.3872, 0.6801], ["O", "1a", 0.1514, 0.7582, 0.0163], ["O", "1a", 0.1597, 0.093, 0.3532], ["O", "1a", 0.3671, 0.5959, 0.3121], ["O", "1a", 0.3742, 0.2701, 0.9855], ["O", "1a", 0.4267, 0.9714, 0.6579], ["O", "1a", 0.6564, 0.7569, 0.0299], ["O", "1a", 0.6576, 0.4144, 0.687], ["O", "1a", 0.6579, 0.0906, 0.3586], ["O", "1a", 0.8645, 0.2582, 0.9873], ["O", "1a", 0.8775, 0.5979, 0.3284], ["O", "1a", 0.8905, 0.9415, 0.6606]], "relaxed_in": "r²SCAN+U (U = 1.7 eV on Mn)", "starting_structure": "a calculated one from the Materials Project"}, "values": {"sites": {"Li1": {"Vzz_1e21_V_per_m2": 0.052, "asymmetry": 0.17, "isotope": "7Li", "quadrupole_coupling_size_MHz": 0.051, "highest_NQR_line_MHz": 0.025}, "Li2": {"Vzz_1e21_V_per_m2": -0.044, "asymmetry": 0.46, "isotope": "7Li", "quadrupole_coupling_size_MHz": 0.043, "highest_NQR_line_MHz": 0.022}, "Li3": {"Vzz_1e21_V_per_m2": 0.056, "asymmetry": 0.29, "isotope": "7Li", "quadrupole_coupling_size_MHz": 0.055, "highest_NQR_line_MHz": 0.028}, "Li4": {"Vzz_1e21_V_per_m2": 0.043, "asymmetry": 0.99, "isotope": "7Li", "quadrupole_coupling_size_MHz": 0.042, "highest_NQR_line_MHz": 0.024}, "Li5": {"Vzz_1e21_V_per_m2": -0.049, "asymmetry": 0.75, "isotope": "7Li", "quadrupole_coupling_size_MHz": 0.048, "highest_NQR_line_MHz": 0.026}, "Mn1": {"Vzz_1e21_V_per_m2": -1.63, "asymmetry": 0.78, "Vzz_axis": "at 60° to its shortest bond (to O)", "isotope": "55Mn", "quadrupole_coupling_size_MHz": 13.0, "highest_NQR_line_MHz": 3.58}, "Mn2": {"Vzz_1e21_V_per_m2": 1.76, "asymmetry": 0.53, "Vzz_axis": "at 62° to its shortest bond (to O)", "isotope": "55Mn", "quadrupole_coupling_size_MHz": 14.1, "highest_NQR_line_MHz": 4.02}, "Mn3": {"Vzz_1e21_V_per_m2": 2.04, "asymmetry": 0.57, "Vzz_axis": "at 68° to its shortest bond (to O)", "isotope": "55Mn", "quadrupole_coupling_size_MHz": 16.3, "highest_NQR_line_MHz": 4.63}, "Mn4": {"Vzz_1e21_V_per_m2": -1.65, "asymmetry": 0.39, "Vzz_axis": "at 39° to its shortest bond (to O)", "isotope": "55Mn", "quadrupole_coupling_size_MHz": 13.2, "highest_NQR_line_MHz": 3.84}, "Mn5": {"Vzz_1e21_V_per_m2": 3.76, "asymmetry": 0.15, "Vzz_axis": "towards a neighbouring O", "isotope": "55Mn", "quadrupole_coupling_size_MHz": 30.0, "highest_NQR_line_MHz": 8.95}, "Mn6": {"Vzz_1e21_V_per_m2": 2.2, "asymmetry": 0.16, "Vzz_axis": "at 57° to its shortest bond (to O)", "isotope": "55Mn", "quadrupole_coupling_size_MHz": 17.5, "highest_NQR_line_MHz": 5.23}, "O1": {"Vzz_1e21_V_per_m2": 4.16, "asymmetry": 0.52, "isotope": "17O", "quadrupole_coupling_size_MHz": 2.57, "highest_NQR_line_MHz": 0.737}, "O2": {"Vzz_1e21_V_per_m2": -2.75, "asymmetry": 0.54, "isotope": "17O", "quadrupole_coupling_size_MHz": 1.7, "highest_NQR_line_MHz": 0.485}, "O3": {"Vzz_1e21_V_per_m2": -3.08, "asymmetry": 0.64, "isotope": "17O", "quadrupole_coupling_size_MHz": 1.91, "highest_NQR_line_MHz": 0.536}, "O4": {"Vzz_1e21_V_per_m2": -2.67, "asymmetry": 0.79, "isotope": "17O", "quadrupole_coupling_size_MHz": 1.66, "highest_NQR_line_MHz": 0.454}, "O5": {"Vzz_1e21_V_per_m2": -2.88, "asymmetry": 0.58, "isotope": "17O", "quadrupole_coupling_size_MHz": 1.78, "highest_NQR_line_MHz": 0.505}, "O6": {"Vzz_1e21_V_per_m2": 4.65, "asymmetry": 0.66, "isotope": "17O", "quadrupole_coupling_size_MHz": 2.88, "highest_NQR_line_MHz": 0.805}, "O7": {"Vzz_1e21_V_per_m2": -2.76, "asymmetry": 0.81, "isotope": "17O", "quadrupole_coupling_size_MHz": 1.71, "highest_NQR_line_MHz": 0.467}, "O8": {"Vzz_1e21_V_per_m2": -4.44, "asymmetry": 0.9, "isotope": "17O", "quadrupole_coupling_size_MHz": 2.75, "highest_NQR_line_MHz": 0.739}, "O9": {"Vzz_1e21_V_per_m2": -3.9, "asymmetry": 0.86, "isotope": "17O", "quadrupole_coupling_size_MHz": 2.41, "highest_NQR_line_MHz": 0.653}, "O10": {"Vzz_1e21_V_per_m2": -3.85, "asymmetry": 0.83, "isotope": "17O", "quadrupole_coupling_size_MHz": 2.38, "highest_NQR_line_MHz": 0.648}, "O11": {"Vzz_1e21_V_per_m2": -2.7, "asymmetry": 0.61, "isotope": "17O", "quadrupole_coupling_size_MHz": 1.67, "highest_NQR_line_MHz": 0.472}, "O12": {"Vzz_1e21_V_per_m2": -4.55, "asymmetry": 0.67, "isotope": "17O", "quadrupole_coupling_size_MHz": 2.82, "highest_NQR_line_MHz": 0.787}}}, "ground_state": {"method": "r²SCAN+U", "program": "dft", "energy_above_hull_meV_per_atom": 38, "magnetic_order": "antiferromagnetic"}, "notes_on_the_results": {"notes": ["By Löwdin's projections, Mn3's d orbitals hold 5.08 electrons, and dxy + dx²−y² − (dxz + dyz)/2 − dz² is +0.18, with z along the axis of Vzz; Mn5's d orbitals hold 5.00 electrons, and dxy + dx²−y² − (dxz + dyz)/2 − dz² is +0.04, with z along the axis of Vzz; Mn6's d orbitals hold 5.08 electrons, and dxy + dx²−y² − (dxz + dyz)/2 − dz² is +0.22, with z along the axis of Vzz. These counts move charge from anions to cations, so they compare only between sites with like neighbours, and to about 0.03 electron. A positive imbalance makes Vzz more positive, but uneven p orbitals, which aren't counted, often outweigh it.", "Where the asymmetry is near 1, Vzz's sign and axis say little.", "The remaining notes are on the crystal's structure and ground state.", "The electrons with a U may settle in several states, and this is the lowest that a search found in this cell."]}, "run_times": {"this_property": ["r²SCAN+U single point with electric field gradients (46 atoms, 105 k-points, spin-polarised): 8.1 min on 16 vCPUs (Intel Xeon).", "r²SCAN+U single point (46 atoms, 105 k-points, spin-polarised): 8.4 min on 16 vCPUs (Intel Xeon).", "Together these used 4.4 vCPU-hours."]}}